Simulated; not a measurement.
{"formula": "MgIr2Zn6", "space_group": "R-3m", "property": "optical response and colour of a metal", "method": {"name": "r²SCAN", "program": "dft", "known_error": "In our tests on 21 metals, its reflectance near 633 nm missed the measured one by 4 percentage points in the median, but by 19 to 28 in copper, TiN and AuAl₂, and in an earlier test by 38 in VN."}, "notes": ["The spectrum is that of independent particles, without local fields or spin–orbit coupling. The free electrons' damping isn't calculated, but taken as 0.1 eV. The transitions between bands are smeared by 0.1 eV, and their lifetimes, which would smooth peaks and dips, are left out.", "A reflectance is a flat surface's at normal incidence, and the colour is that of its mirror reflection in daylight. They and ε are means over polarisations. The film is free-standing and has that mean ε, and the sunlight is AM1.5G. The sphere is far smaller than the wavelength, and a value for a range is a mean over photon energy. The dip is the lowest clear local minimum from 390 to 750 nm, and its place is only rough.", "The lowest plasmon is taken as the first energy at which ε₁ rises through zero with an ε₂ under 2, or under 5 if that zero is sharp. The strongest peak of energy loss can lie far higher. Over 8 eV ε₁ often grazes zero, so the plasmon can be many eV wide, and another zero could have counted. Its energy hasn't been tested against measurement."], "structure": {"cell": {"a": 7.326, "c": 8.093}, "sites": [["Mg", "3a", 0, 0, 0], ["Ir", "6c", 0, 0, 0.3233], ["Zn", "18g", 0.3286, 0, 0.5]], "relaxed_in": "r²SCAN", "starting_structure": "a calculated one from the Alexandria database"}, "values": {"unscreened_plasma_energy_of_free_electrons_eV": 3.7, "least_unscreened_plasma_energy_over_polarisations_eV": 2.88, "polarisation_of_plasmon_and_onset": "across c", "lowest_plasmon_eV": 14.62, "interband_onset_eV": null, "reflectance_percent": {"450 nm": 43, "550 nm": 43, "633 nm": 50, "650 nm": 50}, "permittivity_at_633_nm": {"ε1": 1.0, "ε2": 16}, "dip_in_reflectance": {"wavelength_nm": 500, "reflectance_percent": 39}, "interband_ε2": {"0.5 eV": 70, "0.75 eV": 31, "1 eV": 23, "1.25 eV": 19, "1.5 eV": 18, "2 eV": 15, "3 eV": 15, "5 eV": 13}, "colour_CIELAB": {"L*": 72, "a*": 7, "b*": 2, "C*": 7}, "sunlight_absorbed_by_an_opaque_piece_percent": 48, "daylight_through_a_10_nm_film_percent": 35, "width_of_hyperbolic_range_eV": 0.0, "absorption_of_a_small_sphere_in_water_um2_per_um3": {"400 to 700 nm": 14, "700 to 1350 nm": 6.3}, "mean_interband_ε2_from_800_to_2500_nm": 28}, "ground_state": {"method": "r²SCAN", "program": "dft", "energy_above_hull_meV_per_atom": 96, "magnetic_order": "none"}, "notes_on_the_results": {"notes": ["The free electrons' plasma energy is 3.70 eV (4.1 across c and 2.9 along c). The plasmon is given for light polarised across c, where the crystal conducts best. That polarisation's ε₁ first rises through zero at 2.26 eV, but with an ε₂ of 11 that is too damped to count as a plasmon. The lowest zero that is sharp, or has little loss, is the plasmon at 14.62 eV.", "Up to 8 eV, the mean ε₂ of the transitions between bands has local peaks of 15 at 3.0 eV and 19 at 3.9 eV. For light polarised across c, the ε₂ of the transitions between bands is already over 1 at 0.3 eV, the lowest energy that is looked at, so no onset is given. A clear window, in which it stays under 1 just above the plasmon, is looked for only where the plasmon lies under 5 eV.", "At 633 nm, by axis, ε is −2.9 + 17i across c and 9.0 + 13i along c. Depending on the polarisation, it reflects 55% across c and 41% along c, a contrast of 14 points.", "Between 0.5 and 5 eV, a small sphere of it in water absorbs with its most prominent peak at 3.28 eV, where its cross-section for each volume is 21 μm² per μm³ and ε is 3.2 + 12i for the polarisation that absorbs most. By 5 eV that cross-section has risen further, to 41. The sphere's plasmon needs ε₁ near −3.5 and a small ε₂.", "From 0.80 eV to 2.25 eV, ε₁ is negative for one polarisation and positive for another, and that is the widest of several such stretches. But to count as hyperbolic it has to be larger in size than ε₂ in both, and no such range is 0.05 eV wide. Within that stretch it comes nearest at 1.18 eV, where ε is −7.7 + 24i across c and 4.9 + 14i along c."]}, "run_times": {"this_property": ["r²SCAN single point with independent-particle optics (9 atoms, 540 k-points, 109 bands, k·p interpolation between the k-points): 2.0 min on 4 vCPUs (Intel Xeon)."]}}